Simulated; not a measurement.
{"formula": "Ba2CuTaO6", "space_group": "Fm-3m", "property": "quasiparticle band gap", "method": {"name": "G₀W₀ from r²SCAN, without phonons or spin–orbit coupling, but for the values that name the coupling", "program": "VASP 6.6.1", "known_error": "In our tests on 16 magnetic insulators of 3d metals, G₀W₀ from r²SCAN missed the measured gap, mostly an optical one, by 0.35 eV on average and by 1.1 at worst, and was usually too narrow."}, "notes": ["Whether the gap is direct is judged in the zone of the magnetic cell, which is twice as large as the crystal's primitive cell and folds its bands.", "VASP gives the quasiparticle levels, in the ground state's magnetic order, and our own scripts extrapolate them in k-points and basis and interpolate them between k-points.", "The remaining notes are on the crystal's structure and ground state.", "r²SCAN can choose the wrong magnetic order, or give one to a crystal that really has none."], "values": {"band_gap_eV": 1.66, "gap_type": "indirect", "least_direct_gap_eV": 1.75, "numerical_error_eV": 0.08, "band_gap_with_spin_orbit_eV": 1.63, "band_gap_in_r²SCAN_eV": 0.88, "quasiparticle_weight_at_valence_top": 0.68, "quasiparticle_weight_at_conduction_bottom": 0.62}, "structure": {"cell": {"a": 8.064}, "sites": [["Ba", "8c", 0.25, 0.25, 0.25], ["Cu", "4a", 0, 0, 0], ["Ta", "4b", 0.5, 0.5, 0.5], ["O", "24e", 0.253, 0, 0]], "relaxed_in": "r²SCAN", "starting_structure": "a calculated one from the Alexandria database"}, "ground_state": {"method": "r²SCAN", "program": "our DFT code", "energy_above_hull_meV_per_atom": 36, "band_gap_eV": 0.91, "band_gap_with_spin_orbit_eV": 0.87, "magnetic_order": "antiferromagnetic"}, "notes_on_the_results": {"notes": ["By their charge within the atoms' spheres, at the nearest k-points that were calculated, the states at the top are 71% O p, and those at the bottom 54% Cu d and 31% O p. In these runs r²SCAN's own gap is 0.88 eV. The electrons' permittivity ε∞, in the RPA on r²SCAN's orbitals, is 6.8 on the finest mesh, and 11.1 on the one before. The quasiparticles' weights Z are 0.68 at the top and 0.62 at the bottom.", "Convergence: meshes of 4, 8 and 16 k-points, with the screening and the empty bands cut off at 100 eV, put the two edge states 1.76 eV apart. Extrapolating the mesh changes that by +0.04 eV, and extrapolating the basis by −0.13 eV. These steps are numerical, and only their sum is G₀W₀'s gap. The basis's effect was found on a coarse mesh, with cutoffs of up to 330 eV, and carried to these states by a fit on their orbitals. The gap's numerical error is about ±0.08 eV, mostly from the k-mesh.", "With spin–orbit coupling and the spins along c, the gap is 1.63 eV. The shifts are those of like states in self-consistent r²SCAN+U, at the edges' k-points and others near them in energy. That run has a U of 4 eV, starts from the collinear filling of the d orbitals, and tries no other."]}, "run_times": {"this_property": ["Our DFT code, r²SCAN single point with band energies (20 atoms, 196 k-points, bands at 2 k-points, spin-polarised): 13 s on 16 vCPUs (Intel Xeon)."]}}